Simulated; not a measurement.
{"formula": "SrSO4", "space_group": "Pnma", "property": "the elastic constants, and the bulk, shear and Young's moduli", "method": {"name": "small strains, starting from the crystal as relaxed in r²SCAN", "program": "VASP 6.6.1", "run_in": "r²SCAN", "as_run": ["VASP strained the relaxed crystal, in r²SCAN."], "in_general": "The cell is strained slightly along each independent direction, its atoms are relaxed, and the elastic constants are read from the stresses, in the ground state's own method and magnetic order. The moduli are Hill's means for a dense polycrystal at 0 K. They say how a perfect crystal gives at first, and nothing of when it yields or breaks. Our DFT code, VASP or ABINIT gives the forces and stresses, and our own scripts fit the constants to them. Outside our DFT code they also relax the atoms, and they correct VASP's stress for its cutoff."}, "notes": ["VASP strained the relaxed crystal, in r²SCAN."], "caution": "Some of these results are doubtful; see the notes after them.", "values": {"bulk_modulus_in_GPa": null, "shear_modulus_in_GPa": null, "Young's_modulus_in_GPa": null}, "structure": {"cell": {"a": 8.357, "b": 5.351, "c": 6.88}, "sites": [["Sr", "4c", 0.1839, 0.25, 0.1571], ["S", "4c", 0.0631, 0.25, 0.6842], ["O", "4c", 0.1954, 0.25, 0.5424], ["O", "4c", 0.4062, 0.25, 0.9096], ["O", "8d", 0.0782, 0.0252, 0.8104]], "relaxed_in": "r²SCAN", "starting_structure": "a measured one from the Crystallography Open Database"}, "notes_on_the_results": {"notes": ["Stiffness: a strain of about 1% moves atoms by up to 0.17 Å, too far for the stresses to be taken as linear in it, so there are no reliable elastic constants. The crystal is very soft along that motion, or unstable. Atoms of the site O2 move furthest, one of them roughly along [02−1], under the strain ε₁ = +1%, ε₄ = +1.5% (x along a and y in the plane of a and b).", "A linear fit to the stresses all the same gives, in GPa, C₁₁ = 112, C₁₂ = 49.3, C₁₃ = 47.7, C₂₂ = 98.4, C₂₃ = 35.4, C₃₃ = 122, C₄₄ = −1.1, C₅₅ = 42.6, C₆₆ = 24.7 (atoms relaxed under strains of about 1%, x along a and y in the plane of a and b). By those the crystal would be mechanically unstable. These numbers may be far off, and don't count as results."]}, "run_times": {"this_calculation": ["The learned potential PET-OMat, finite-difference Hessian to precondition DFT's relaxation, 6 runs (24 atoms): 13 to 14 s each on 4 vCPUs (AMD EPYC), summing to 82 s.", "VASP, r²SCAN relaxation in a fixed cell for the elastic constants, 6 runs (24 atoms, 72 k-points): from 7.3 min (3 steps) to 45 min (15 steps) on 16 vCPUs, summing to 2.9 h.", "Together these used 47 vCPU-hours."]}}